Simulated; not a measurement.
{"formula": "TlFe2PdCl8", "space_group": "C2/m", "property": "orbital make-up of the electronic states", "method": {"name": "r²SCAN+U+rVV10 (U = 2.5 eV on Fe), with Löwdin's projections of the states", "program": "our DFT code", "known_error": "In our tests on eleven compounds of Cr to Ni, VASP's U, which acts on other orbitals than our DFT code's, gave the d states 1 to 9 points more of the valence edge, in one made the lowest empty state another band's, and moved the d states' centre up by up to 0.4 eV and the anion's p down by up to 0.6 in the five where those were compared, while another choice of orbitals often changes a share by 10 to 60% of itself."}, "notes": ["Our DFT code projects the states on free atoms' orbitals, made orthogonal by Löwdin's method, and our own script averages over energy, so counts and shares are approximate.", "A shell's centre is the mean energy of the middle 80% of its filled states, over all its element's atoms, and its marks are the means around their 10% and 90% points. Its count includes its share of the bonds, so a formally empty shell has one too.", "Energies are from the valence-band top, and states are counted down to −12 eV, or −17 for Tl 6s, Tl 6p and Cl 3p. A shell may have gaps between its marks, so its centre is a mean and needn't be a level. Weight in a distant band can pull a mark far out, and the centre too.", "The U lowers the filled states of the shell that it acts on and raises the empty ones, so these figures depend on its size.", "The shares of the highest filled and the lowest empty state are means over any states that are degenerate with them. Those within 0.3 eV can differ, since a flatter band nearby can outweigh that state.", "The rest of the states lies in shells that aren't named, such as most elements' outer s, or in no orbital, as between the atoms. Most metals' empty p shells aren't projected on, so their neighbours' counts and shares take in part of that weight.", "These states are calculated without spin–orbit coupling, which would split Tl 6p.", "The remaining notes are on the crystal's structure and ground state.", "r²SCAN+U+rVV10 can choose the wrong magnetic order, or give one to a crystal that really has none."], "caution": "The crystal's structure or ground state is in some doubt; see the notes after the results.", "values": {"filled_shells": {"Tl 6s": {"electrons_per_atom": 2.0, "centre_eV": -4.27, "lower_mark_eV": -5.8, "upper_mark_eV": -2.0}, "Tl 6p": {"electrons_per_atom": 0.7, "centre_eV": null, "lower_mark_eV": null, "upper_mark_eV": -2.2}, "Fe 3d": {"electrons_per_atom": 5.9, "centre_eV": -6.64, "lower_mark_eV": -7.5, "upper_mark_eV": -2.7}, "Pd 4d": {"electrons_per_atom": 9.0, "centre_eV": -1.45, "lower_mark_eV": -4.5, "upper_mark_eV": -0.5}, "Cl 3p": {"electrons_per_atom": 5.5, "centre_eV": -3.37, "lower_mark_eV": -5.4, "upper_mark_eV": -2.0}}, "shares_within_0.3_eV_of_the_valence_band_top_percent": {"Pd 4d": 40, "Cl 3p": 31, "Fe 3d": 24, "Tl 6p": 1, "the rest": 5}, "shares_within_0.3_eV_of_the_conduction_band_bottom_percent": {"Fe 3d": 79, "Cl 3p": 14, "Pd 4d": 3, "Tl 6p": 1, "the rest": 4}, "shares_of_the_highest_filled_state_percent": {"Pd 4d": 39, "Cl 3p": 34, "Fe 3d": 22, "the rest": 4}, "shares_of_the_lowest_empty_state_percent": {"Fe 3d": 81, "Cl 3p": 15, "the rest": 3}}, "structure": {"cell": {"a": 12.613, "b": 6.67, "c": 8.045, "beta": 111.33}, "sites": [["Tl", "2a", 0, 0, 0], ["Fe", "4i", 0.1933, 0, 0.6635], ["Pd", "2d", 0, 0.5, 0.5], ["Cl", "4i", 0.1867, 0, 0.3874], ["Cl", "4i", 0.3693, 0, 0.8512], ["Cl", "8j", 0.0969, 0.2548, 0.7253]], "relaxed_in": "r²SCAN+U+rVV10 (U = 2.5 eV on Fe)", "starting_structure": "a calculated one from the Alexandria database"}, "ground_state": {"method": "r²SCAN+U+rVV10", "program": "our DFT code", "energy_above_hull_meV_per_atom": 104, "magnetic_order": "antiferromagnetic"}, "notes_on_the_results": {"notes": ["Part of Tl 6p lies far down, among the s bands, which pull its lower mark down to −16.0 eV, and can pull its centre too, which comes out at −6.67 eV, so neither is given as a value.", "The remaining notes are on the crystal's structure and ground state.", "The crystal has moments on Pd, which has no U, and in our tests on such compounds the gap in r²SCAN+U+rVV10 was typically a third of HSE06's."]}, "run_times": {"this_property": ["Our DFT code, r²SCAN+U+rVV10 single point with density of states (24 atoms, 5×5×5 k-mesh, 10×10×10 k-mesh for the density of states, spin-polarised): 7.5 min on 16 vCPUs (Intel Xeon)."]}}